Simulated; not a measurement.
{"formula": "Ba8Au5F", "space_group": "I-4", "property": "orbital make-up of the electronic states", "method": {"name": "r²SCAN, with Löwdin's projections of the states", "program": "our DFT code", "known_error": "In our tests on 61 crystals, our DFT code and VASP agreed within 0.05 eV on a centre and 1 point on a share nine times in ten, but another choice of orbitals often changes a share by 10 to 60% of itself, and typically moves a centre by 0.1 eV, or by 0.3 for an early metal's d and 0.7 for a metal's p."}, "notes": ["Our DFT code projects the states on free atoms' orbitals, made orthogonal by Löwdin's method, and our own script averages over energy, so counts and shares are approximate.", "A shell's centre is the mean energy of the middle 80% of its filled states, over all its element's atoms, and its marks are the means around their 10% and 90% points. Its count includes its share of the bonds, so a formally empty shell has one too.", "What a shell has below the lowest energy that is counted, as in the 2s bands of N, O and F, is left out, so its count can be short.", "Energies are from the Fermi level, and states are counted down to −12 eV, or −17 for Ba 5p. A shell may have gaps between its marks, so its centre is a mean and needn't be a level. Weight in a distant band can pull a mark far out, and the centre too.", "Densities of states are of both spins, and are converged to about 5%, except beside narrow peaks and in dips. Those at the Fermi level are averaged over about 0.1 eV, so beside a steep edge they take in its tail.", "The rest of the states lies in shells that aren't named, such as most elements' outer s, or in no orbital, as between the atoms. Most metals' empty p shells aren't projected on, so their neighbours' counts and shares take in part of that weight.", "The empty d shell of Ba is projected on for the shares, and not for the counts.", "The d shell of Ba is wide enough to take in part of the neighbours' states, so its weight at the Fermi level can be too high.", "These states are calculated without spin–orbit coupling, which would split Au 5d and Ba 5p."], "structure": {"cell": {"a": 11.05, "c": 9.647}, "sites": [["Ba", "8g", 0.0412, 0.2676, 0.3512], ["Ba", "8g", 0.0528, 0.2534, 0.8642], ["Au", "2a", 0, 0, 0], ["Au", "8g", 0.2424, 0.2529, 0.6072], ["F", "2c", 0, 0.5, 0.25]], "relaxed_in": "r²SCAN", "starting_structure": "a calculated one from the Alexandria database"}, "values": {"filled_shells": {"Ba 5p": {"electrons_per_atom": 6.0, "centre_eV": -14.55, "lower_mark_eV": -14.8, "upper_mark_eV": -14.4}, "Au 5d": {"electrons_per_atom": 9.8, "centre_eV": -4.77, "lower_mark_eV": -4.9, "upper_mark_eV": -4.5}, "F 2p": {"electrons_per_atom": 5.8, "centre_eV": -6.66, "lower_mark_eV": -6.7, "upper_mark_eV": -6.5}}, "states_at_the_fermi_level_per_eV_per_atom": 0.67, "mean_states_per_eV_per_atom_in_ranges_from_the_fermi_level": {"−1.5 to 0 eV": 0.48, "−0.3 to 0 eV": 0.62, "0 to 0.3 eV": 0.85, "0 to 1.5 eV": 1.17}, "shares_at_the_fermi_level_percent": {"Ba 5d": 63, "Au 5d": 1, "the rest": 35}, "states_at_the_fermi_level_per_eV_per_atom_of_its_element": {"Ba 5d": 0.75, "Au 5d": 0.023, "F 2p": 0.02}}, "ground_state": {"method": "r²SCAN", "program": "our DFT code", "energy_above_hull_meV_per_atom": 95, "magnetic_order": "none"}, "notes_on_the_results": {"notes": ["Within 1.5 eV of the Fermi level the density of states, per eV and atom and averaged over about 0.1 eV, is highest (1.80) at +0.80 eV. Unaveraged, it is under 0.002, as in a gap or a very light band, from about −3.33 to −1.18 eV."]}, "run_times": {"this_property": ["Our DFT code, r²SCAN single point with density of states, 2 runs (14 atoms, 5×5×5 k-mesh, 9×9×9 k-mesh for the density of states): 2.2 to 3.4 min each on 16 vCPUs (Intel Xeon).", "Of these, the runs added for the analysis of the shells (methods run: r²SCAN) used 35 vCPU-minutes.", "Of these, the runs added for the analysis of the Fermi level (methods run: r²SCAN) used 54 vCPU-minutes.", "A calculation may also rest on runs that weren't added for it."]}}